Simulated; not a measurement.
{"formula": "Rh5Be6Zn", "space_group": "Immm", "property": "Bader charges", "method": {"name": "r²SCAN, with Bader's analysis of the density", "program": "our DFT code", "known_error": "In our tests on over 100 crystals, our DFT code's and VASP's mean charges of an element differed by 0.01 e in the median, and by about 0.3 e at most, in perchlorates, where our DFT code's match a calculation with all the electrons."}, "notes": ["Sites are numbered by element in the order of the structure's list, and are given only where an element's atoms differ by 0.05 e or more.", "A Bader charge is not an oxidation state: in a salt it's usually smaller, and in an alloy it also counts how the atoms share the space.", "Our own script averages the atoms' charges, and gives any maximum of the density on a bond between two like atoms of a non-metal or metalloid to those atoms.", "Electrons between the atoms, as in an electride, count as an atom's unless the density has a maximum there."], "structure": {"cell": {"a": 3.899, "b": 5.603, "c": 11.591}, "sites": [["Rh", "2a", 0, 0, 0], ["Rh", "4i", 0, 0, 0.3506], ["Rh", "4j", 0.5, 0, 0.1712], ["Be", "4h", 0, 0.2829, 0.5], ["Be", "8l", 0, 0.233, 0.1756], ["Zn", "2d", 0.5, 0, 0.5]], "relaxed_in": "r²SCAN", "starting_structure": "a calculated one from the Alexandria database"}, "values": {"mean_charges_e": {"Rh": -1.88, "Be": 1.55, "Zn": 0.07}, "charges_of_unlike_sites_e": {"Rh1": -1.87, "Rh2": -1.7, "Rh3": -2.06}, "mean_basin_volumes_Å3": {"Rh": 20.3, "Be": 2.2, "Zn": 12.2}}, "ground_state": {"method": "r²SCAN", "program": "our DFT code", "energy_above_hull_meV_per_atom": 0, "magnetic_order": "none"}, "run_times": {"this_property": ["Our DFT code, r²SCAN single point with Bader charges (12 atoms, 648 k-points): 41 s on 4 vCPUs (Intel Xeon)."]}}